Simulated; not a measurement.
{"step": "SiBr2I2* → SiBrI2* + Br*", "face": "HfSi(210)", "about": "Part of a network of reactions for the thermal atomic layer deposition of HfSi on itself. The slab was cut from the crystal at rev-vdW-DF2's lattice (a = 6.878, b = 3.778, c = 5.234 Å), and is 6.0 Å thick, with its lowest 42% of atoms held and Si outermost. In rev-vdW-DF2 it had the lowest surface energy of 39 endings of 9 low-index faces that aren't polar, each in its smallest cell, at chemical potentials midway between those of the film's equilibria with its two neighbouring solids. In rev-vdW-DF2's tests of this slab with Cl, CO and an adatom, a finer k-mesh than the energies' moved an energy of adsorption by up to 0.004 eV (0.2%), a wider cell (where the site was the same) by 0.009 eV (0.5%), and more held layers by 0.07 eV (4.1%), where the percentages are of those energies' mean size.", "method": "Plane-wave PAW DFT in our DFT code. rev-vdW-DF2 made the structures and vibrations, from starts that learned potentials proposed, and r²SCAN+rVV10, optB88-vdW and RPBE are single points on those structures. optB88-vdW is close kin to rev-vdW-DF2, so their agreement shows little, and RPBE has no dispersion, so it binds large fragments too weakly. A star marks what is adsorbed. Each fragment is alone in its cell on a clean face, where a film that grows is crowded and rough. Energies are electronic, with no zero-point energy unless they say so. The slab is Hf24Si24, with its lowest 20 atoms held, in a cell of 1.07 nm² by 22.5 Å, with a dipole correction. Its k-mesh is 2×2 shifted for structures and 3×3 for energies, which are extrapolated from a Gaussian smearing of 0.2 eV. Each energy had a search for lower electronic states. rev-vdW-DF2's also tested for a magnet, and the other methods have spin only where it found one. Wavenumbers are with the slab held still, so by the reduced mass the stretch of a bond to one of its atoms is too low, by up to about half where that atom is much the lighter. Reactants and products are each at their lowest found, and apart, from runs that aren't among those timed here. For a metal complex that any cycle doses, a whole silane, H2, O2, O3 and N2O, that is only among the forms in which it lands from the gas. Free molecules and solids were relaxed in rev-vdW-DF2 too, in cells and meshes of their own, and each method has one cutoff for them and the slab. Atoms count as bonded within 1.22 times the sum of their covalent radii plus 0.1 Å, and hollows of different stacking aren't told apart.", "search": "The learned potential PET-MAD began 18 scans and 40 guesses with the bonds half made, and refined the lowest, which it also tried at 24 other places. Another learned potential climbed from 32 copies of the lowest tops. DFT tried 4 of the lowest paths, and a lower one may exist. Moves between sites and conformers are taken to be faster than the step. One calculator jumped between all these structures, which is the likely cause of any warning on its trajectory's energy.", "known_errors": ["Against 15 barriers of small molecules on Ru, Rh, Ir and NiAl, derived from measurements (three are those of functionals that match molecular beams, one of them RPBE), the mean absolute error was 0.41 eV (46% of the mean size) in rev-vdW-DF2, 0.50 (55%) in r²SCAN+rVV10, 0.35 (39%) in optB88-vdW and 0.16 (18%) in RPBE. On average rev-vdW-DF2 put the 7 from the gas 0.56 eV (77%) too low, the 5 splittings on the surface 0.29 eV (31%) too low and the 3 recombinations 0.28 eV (22%) too high. In rev-vdW-DF2, 29 differences between them of over 0.2 eV (0.87 on average) were 58% off, and 86% had the right sign. So rev-vdW-DF2 missed our pass mark (0.2 eV and 25%, with differences under 50% off and 85% right in sign). RPBE met it. Trends between faces are barely tested. No measured case had a halogen, a precursor or a large ligand, or was on Mo or a silicide.", "A random 162 steps were searched again on PET-MAD alone, about three times as hard and from another seed. In rev-vdW-DF2 its top was over 0.1 eV lower (about 14% of a typical barrier) in 24, and that much higher in 11. Only 10 of the lower ones were converged saddles that lead to the products, and those were at most 0.5 eV lower.", "As a test of the program alone, VASP made r²SCAN+rVV10 single points on the same structures for 1099 steps of smaller fragments without spin. Its barriers differed from our DFT code's by a mean 0.004 eV (0.6% of their mean size), and by at most 0.03."], "outcome": "The top is a saddle that was converged on DFT's forces, with a negative curvature along its mode. DFT relaxations from its two sides gave the structures before and after it. Those could stop at 0.05 eV/Å, so either may be a shelf and no true minimum.", "top_above_the_reactants_eV": {"r²SCAN+rVV10": 0.19, "optB88-vdW": 0.19, "RPBE": 0.21}, "top_above_the_free_molecule_eV": {"r²SCAN+rVV10": -2.84, "optB88-vdW": -3.13, "RPBE": -1.06, "signs": "agree"}, "reaction_energy_eV": {"rev-vdW-DF2": -0.45, "r²SCAN+rVV10": -0.61, "optB88-vdW": -0.46, "RPBE": -0.95, "range": "0.50 eV, 81% of their mean size (0.16 eV without RPBE)", "signs": "agree"}, "rates": {"about": "By transition-state theory, at kT/h over the highest in free energy of the top and the two sides, with no tunnelling, diffusion or count of equivalent paths. Where two fragments meet, a constant is per site, and is to be multiplied by both coverages. The adsorbate's atoms vibrate harmonically on a rigid slab, with imaginary modes and those under 50 cm⁻¹ raised to that, which understates the entropy of what is loosely bound.", "°C": [200, 300, 400], "forward": {"rev-vdW-DF2_zero_point_change_to_the_top_eV": 0.0, "rev-vdW-DF2_prefactor_over_the_top_at_300_°C_per_s": "1.5e+12", "log10_rate_constant_per_s": {"rev-vdW-DF2": [10.5, 10.8, 11.0], "r²SCAN+rVV10": [10.2, 10.6, 10.8], "optB88-vdW": [10.2, 10.6, 10.8], "RPBE": [10.0, 10.4, 10.7], "range": [0.5, 0.4, 0.3], "range_without_RPBE": [0.3, 0.2, 0.2]}}, "backward": {"rev-vdW-DF2_zero_point_change_to_the_top_eV": -0.02, "rev-vdW-DF2_prefactor_over_the_top_at_300_°C_per_s": "2.0e+12", "log10_rate_constant_per_s": {"rev-vdW-DF2": [6.0, 7.1, 7.9], "r²SCAN+rVV10": [4.0, 5.5, 6.5], "optB88-vdW": [5.6, 6.8, 7.6], "RPBE": [0.1, 2.3, 3.8], "range": [5.9, 4.8, 4.1], "range_without_RPBE": [2.0, 1.6, 1.4]}}, "from_the_gas": {"about": "Of an ideal gas that is trapped at every collision, and then either leaves or takes this step, on 15 sites a nm².", "collisions_per_site_and_s_at_10_Pa": [3800.0, 3500.0, 3200.0], "log10_chance_per_collision": {"rev-vdW-DF2": [0.0, 0.0, 0.0], "r²SCAN+rVV10": [0.0, 0.0, 0.0], "optB88-vdW": [0.0, 0.0, 0.0], "RPBE": [0.0, 0.0, 0.0], "range": [0.0, 0.0, 0.0], "range_without_RPBE": [0.0, 0.0, 0.0]}}}, "in_rev-vdW-DF2": {"apart": {"SiBr2I2*": "Br to 2 Hf (×2); Si to 1 Si; I to 1 Hf (×2)", "Br*": "Br to 1 Hf", "SiBrI2*": "Si to 1 Hf; I to 1 Hf (×2)"}, "along_the_path": {"before": {"eV_against_the_top_on_the_structures_mesh": -0.01, "parting_Br1–Si2_Å": 2.81, "bonded": "Br to 2 Hf (×2); Si to 1 Si; I to 1 Hf; I to 2 Hf"}, "top": {"eV_against_the_top_on_the_structures_mesh": 0.0, "parting_Br1–Si2_Å": 3.03, "bonded": "Br to 2 Hf (×2); Si to 1 Si; I to 1 Hf; I to 2 Hf"}, "after": {"eV_against_the_top_on_the_structures_mesh": -0.19, "parting_Br1–Si2_Å": 4.31, "bonded": "Br to 1 Hf; Si to 1 Si; Br to 2 Hf; I to 1 Hf; I to 2 Hf"}}, "at_the_top": {"bonds_to_the_slab_Å": {"Br1–Hf(s)": [2.72, 3.28], "Si2–Si(s)": [2.41], "Br3–Hf(s)": [2.93], "I4–Hf(s)": [2.83], "I5–Hf(s)": [2.99, 3.25]}, "own_bonds_Å": {"Si2–Br3": 2.63, "Si2–I4": 3.05, "Si2–I5": 2.94}, "bader_charge_e": -1.49, "bader_charges_e": {"Br1": -0.59, "Si2": 0.57, "Br3": -0.57, "I4": -0.47, "I5": -0.43}, "work_function_eV": {"clean": 4.4, "with_it": 4.75}, "d_band_centre_of_the_bonded_atoms_when_clean_eV": 1.42, "largest_move_of_a_slab_atom_Å": 0.27, "wavenumbers_cm-1": "20i 26 37 52 58 72 79 86 94 97 106 127 136 175 261", "structure_Å": "Br1 0.00 0.00 1.95; Si2 0.83 -2.90 2.24; Br3 2.29 -5.05 1.89; I4 -1.83 -4.36 2.60; I5 3.40 -1.48 2.08; Hf(s) -1.24 -1.11 -0.87; Hf(s) 0.82 1.28 -0.30; Si(s) 0.46 -3.21 -0.13; Hf(s) 1.16 -5.83 -0.85; Hf(s) 3.27 -3.33 -0.26; Hf(s) -1.91 -4.49 -0.22; Hf(s) 3.92 -0.06 -0.80"}}, "doubts": ["Some of these results are doubtful; see the notes after them."], "notes_on_the_results": {"doubts": ["On PET-MAD the molecule broke as it landed in 82 of 112 tries, so it probably also has a faster way to split than this one."]}, "run_times": ["a search for a fragment's poses with the learned potential PET-MAD (53 atoms): 509 s on 16 vCPUs (AMD EPYC).", "a search for a step's saddles with the learned potential PET-MAD (53 atoms): 383 s on 16 vCPUs (Intel Xeon).", "rev-vdW-DF2 search for a saddle and its ends in our DFT code, with the learned potential PET-MAD choosing the steps, 2 runs (53 atoms): 184 to 1,071 s each on 16 vCPUs (AMD EPYC, Intel Xeon).", "rev-vdW-DF2 relaxation of a slab in our DFT code (48 atoms): 69 s on 16 vCPUs (Intel Xeon).", "rev-vdW-DF2 single point on a slab in our DFT code, with a search for lower electronic states, 3 runs (48 to 53 atoms): 25 to 384 s each on 16 vCPUs (Intel Xeon).", "r²SCAN+rVV10 single point on a slab in our DFT code, with a search for lower electronic states, 2 runs (48 to 53 atoms): 90 to 288 s each on 16 vCPUs (AMD EPYC, Intel Xeon).", "optB88-vdW single point on a slab in our DFT code, with a search for lower electronic states, 2 runs (48 to 53 atoms): 50 to 195 s each on 16 vCPUs (AMD EPYC, Intel Xeon).", "RPBE single point on a slab in our DFT code, with a search for lower electronic states, 2 runs (48 to 53 atoms): 24 to 33 s each on 16 vCPUs (AMD EPYC).", "searches for saddles and their ends with a learned potential, and not DFT (53 atoms): 12 s on one shared H100.", "rev-vdW-DF2 force constants of an adsorbate by finite differences in our DFT code (53 atoms): 283 s on 16 vCPUs (AMD EPYC)."]}